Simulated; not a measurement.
{"formula": "Mn(SO4)F", "space_group": "C2/c", "property": "effective masses", "method": {"name": "r²SCAN+U without spin–orbit coupling or phonons, as the bare bands' conductivity masses, averaged over each edge's carriers at 300 K", "program": "The DFT code and BoltzTraP2 26.3.1", "known_error": "We have no test on magnets, whose masses depend strongly on the functional and the U."}, "notes": ["A carrier's mass is the harmonic mean over directions.", "The distance to the next band is the least at one k-point, among the states within 0.1 eV of the edge.", "The moments are held in their order, which a real crystal may have lost at 300 K. Another order, even of nearly the same energy, can halve or double a heavy mass.", "These masses can depend strongly on the U, and with the same U two codes differed by a quarter in one of our tests. Real carriers in such a crystal may hop as small polarons, which are left out.", "The remaining notes are on the crystal's structure and ground state.", "In our tests on oxides, the gap in r²SCAN with a U missed measured ones by 0.5 eV on average, and was about as often too wide as too narrow.", "r²SCAN+U can choose the wrong magnetic order, or give one to a crystal that really has none."], "caution": "Some of these results are doubtful; see the notes after them.", "structure": {"cell": {"a": 7.156, "b": 7.35, "c": 7.096, "beta": 117.62}, "sites": [["Mn", "4c", 0.25, 0.25, 0], ["S", "4e", 0, 0.1359, 0.25], ["O", "8f", 0.1, 0.2652, 0.1608], ["O", "8f", 0.1603, 0.0266, 0.4196], ["F", "4e", 0, 0.6753, 0.25]], "relaxed_in": "r²SCAN+U (U = 1.7 eV on Mn)", "starting_structure": "a calculated one, made by putting other elements into a structure from the Materials Project or the Crystallography Open Database and relaxing it with the learned potential PET-OMat"}, "values": {"electron_mass_mₑ": 0.71, "electron_masses_by_direction_mₑ": {"along [10−1]": 0.29, "along [101]": 1.4, "along b": 29}, "electron_density_of_states_mass_mₑ": 1.6, "effective_density_of_conduction_states_at_300_K_per_cm3": 5.3e+19, "distance_to_the_next_conduction_band_of_its_spin_eV": 1.84, "hole_mass_mₑ": 2.9, "hole_masses_by_direction_mₑ": {"at 4° from [101]": 1.6, "along b": 4.9, "at 3° from [10−1]": 5.2}, "hole_density_of_states_mass_mₑ": 3.4, "effective_density_of_valence_states_at_300_K_per_cm3": 1.6e+20, "distance_to_the_next_valence_band_of_its_spin_eV": 0.73}, "ground_state": {"method": "r²SCAN+U", "program": "dft", "energy_above_hull_meV_per_atom": 16, "magnetic_order": "antiferromagnetic"}, "notes_on_the_results": {"notes": ["The gap of these bands, 0.24 eV, is well under HSE06's, 1.76, but HSE06 can overstate the gaps of such compounds, so either may be the nearer.", "The real crystal may be a metal, without these band edges.", "The magnetic cell is twice as large as the crystal's primitive cell. That folds the bands, so the next band can be the same one, brought from another wavevector.", "The remaining notes are on the crystal's structure and ground state.", "The crystal lies 16 meV per atom above another structure of this formula, one built by analogy with a form of FeSO₄F, in space group P-1.", "In rougher runs, whose k-points may differ, another magnetic order has nearly the lowest one's energy, and a gap in r²SCAN+U that is about 0.4 eV wider."]}, "run_times": {"this_property": ["r²SCAN+U single point with band energies, 6 runs (28 atoms, 256 k-points, spin-polarised): from 54 s (bands at 60 k-points) to 94 s (bands at 320 k-points) on 16 vCPUs (AMD EPYC), summing to 7.8 min.", "BoltzTraP2, band interpolation and Boltzmann transport (28 atoms, 6 bands, 706 irreducible k-points): 27 s on 4 vCPUs (Intel Xeon).", "Together these used 2.1 vCPU-hours."]}}